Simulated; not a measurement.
{"formula": "HfFeRuSi", "space_group": "F-43m", "property": "refractive index and optical absorption", "method": {"name": "r²SCAN by independent particles, moved to HSE06's gap, without excitons, local fields, phonons or spin–orbit coupling", "program": "dft"}, "notes": ["The onsets share the error of HSE06's gap. In our tests on eight compounds of Cr, Fe, Co or Ni without moments, HSE06's gap was always wider than the measured one, by 0.5 to 2.3 eV, about as much as it lay above plain r²SCAN's.", "The remaining notes are on the crystal's structure and ground state.", "r²SCAN puts the magnetic metals Cr, Fe and Co too low in energy beside many of their compounds, so one that has been made can seem unstable, most of all where that element is among its competing phases.", "In an intermetallic compound, boride, carbide or silicide of a transition metal, the gap in r²SCAN can be too wide as well as too narrow."], "caution": "Some of these results are doubtful; see the notes after them.", "values": {"refractive_index_at_long_wavelengths": 4.36, "electronic_permittivity": 19.0, "refractive_index_at_589_nm": 5.69, "abbe_number": null, "onset_of_direct_absorption_at_1_per_μm_eV": 1.59, "onset_above_band_gap_eV": 0.04, "onset_of_direct_absorption_at_10_per_μm_eV": 2.08, "direct_absorption_at_589_nm_per_μm": 12, "efficiency_of_an_ideal_solar_cell_0.5_μm_thick_by_direct_absorption_percent": 29.5}, "structure": {"cell": {"a": 6.019}, "sites": [["Hf", "4a", 0, 0, 0], ["Fe", "4c", 0.25, 0.25, 0.25], ["Ru", "4d", 0.75, 0.75, 0.75], ["Si", "4b", 0.5, 0.5, 0.5]], "relaxed_in": "r²SCAN", "starting_structure": "a calculated one from the Open Quantum Materials Database"}, "ground_state": {"method": "r²SCAN", "program": "dft", "energy_above_hull_meV_per_atom": 198, "magnetic_order": "none"}, "notes_on_the_results": {"notes": ["The shift to HSE06's gap, of 0.96 eV, is probably set by d or f levels. It would then be false for the other transitions, and this spectrum far from the real one.", "Every transition is moved up by 0.96 eV, which makes the least direct gap 1.59 eV, as in HSE06. The band gap in HSE06 is 1.55 eV, and without phonons nothing is absorbed between the two.", "The transition across r²SCAN's least direct gap, at Γ, is allowed: its Kane energy 2|p|²/m is 2.01 eV, as a mean over polarisations. Several states lie at each end, and the Kane energy is summed over those at one end.", "Up to 9 eV, the mean ε₂, smoothed by 0.1 eV, has peaks of 25 at 3.2 eV, 24 at 5.6 eV and 17 at 6.7 eV.", "Light of 589 nm lies above the direct gap, so the index there is the real part of a complex one, which we haven't tested and which can change fast with the wavelength. The index rises by 0.0909 from 656 to 486 nm, for an Abbe number of 51.6, which doesn't count, since the crystal absorbs at or near those wavelengths.", "Sunlight (AM1.5G) offers 27.3 mA/cm² above the band gap of 1.55 eV, of which a film 500 nm thick on a mirror, with no reflection at its front, absorbs 25.6. With only the radiative loss of a perfect absorber with that gap, a film's efficiency would be 29.5%. That is as uncertain as the absorption near the edge.", "The shift exceeds the gap that it corrects, so the strength of the absorption near the edge is uncertain."], "on_the_method": {"known_error": "In our test on pyrite, in which so large a shift was set by d levels, this method put the edge of absorption over 1 eV too high."}}, "run_times": {"this_property": ["HSE06 single point with band energies (4 atoms, 7×7×7 k-mesh, bands at 3 k-points): 14 s on 16 vCPUs (AMD EPYC).", "r²SCAN single point with independent-particle optics (4 atoms, 8×8×8 k-mesh, 59 bands, k·p interpolation between the k-points): 22 s on 4 vCPUs (AMD EPYC).", "r²SCAN single point with independent-particle optics (4 atoms, 8×8×8 k-mesh, 1 k-point for the optics, 21 empty bands): 8 s on 4 vCPUs (AMD EPYC).", "Together these used 5.7 vCPU-minutes."]}}